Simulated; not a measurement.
{"formula": "FeRhIrAl", "space_group": "F-43m", "property": "magnetocrystalline anisotropy and orbital moments", "method": {"name": "r²SCAN with spin–orbit coupling, by second variation with a local stand-in for r²SCAN's exchange–correlation kernel in the spins' response", "program": "dft", "known_error": "We haven't tested its orbital moments against measurements."}, "notes": ["Orbital moments are means over a site's atoms, within atomic spheres, in second variation, and positive where parallel to the atom's spin.", "The finest k-mesh has 729 points, with 43 empty bands and a smearing of 0.1 eV.", "The remaining notes are on the crystal's structure and ground state.", "r²SCAN puts the magnetic metals Cr, Fe and Co too low in energy beside many of their compounds, so one that has been made can seem unstable, most of all where that element is among its competing phases.", "r²SCAN can give a metal moments that are too large, or that the real one lacks, and can choose the wrong order."], "structure": {"cell": {"a": 5.991}, "sites": [["Fe", "4a", 0, 0, 0], ["Rh", "4c", 0.25, 0.25, 0.25], ["Ir", "4d", 0.75, 0.75, 0.75], ["Al", "4b", 0.5, 0.5, 0.5]], "relaxed_in": "r²SCAN", "starting_structure": "a calculated one from the Alexandria database"}, "values": {"anisotropy_constant_MJ_per_m3": null, "spin_magnetisation_T": 1.01, "orbital_moments_μB": {"spins along a": {"Fe": 0.067, "Rh": 0.015, "Ir": 0.065}}}, "ground_state": {"method": "r²SCAN", "program": "dft", "energy_above_hull_meV_per_atom": 3, "magnetic_order": "ferromagnetic"}, "notes_on_the_results": {"notes": ["Spin–orbit coupling is added to the collinear state by second variation. In r²SCAN the spin moments within atomic spheres are Fe 3.43, Rh 0.69, Ir 0.61 μB.", "The crystal and its order are cubic, so to second order in the coupling no direction is favoured. The fourth-order constant that is left isn't calculated. In a metal it is usually some hundredths of a MJ/m³, but can be much more where an atom has a large orbital moment."]}, "run_times": {"this_property": ["r²SCAN single point with force-theorem magnetic anisotropy (4 atoms, 9×9×9 k-mesh, spin-polarised): 22 s on 4 vCPUs (AMD EPYC)."]}}